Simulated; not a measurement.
{"formula": "Al2MoO6", "space_group": "P4_2/mnm", "property": "elastic stiffness", "method": {"name": "r²SCAN, from the stresses under strains of about 1% with the atoms relaxed, at 0 K", "program": "dft", "known_error": "In our tests of r²SCAN on semiconductors and insulators without moments, the bulk modulus was typically 6% from the measured one (167 crystals), and the shear modulus 4%, mostly too high (57)."}, "notes": ["The constants are the independent ones, in Voigt's notation, with x along a and y in the plane of a and b.", "The first three moduli are a polycrystal's, as Hill's means of Reuss's and Voigt's bounds, and they give the sound speeds and the Debye temperature. The hydrostatic bulk modulus is a single crystal's, in the limit of zero pressure. The minimum conductivity is Cahill's estimate of what vibrations alone would carry in the same solid fully disordered, at high temperature, and isn't the crystal's.", "An elastically stable crystal can still have unstable vibrations.", "The remaining notes are on the crystal's structure and ground state.", "The gap in r²SCAN is typically 20 to 30% too narrow, by our tests."], "structure": {"cell": {"a": 4.487, "c": 8.572}, "sites": [["Al", "4e", 0, 0, 0.336], ["Mo", "2a", 0, 0, 0], ["O", "4f", 0.305, 0.305, 0], ["O", "8j", 0.3019, 0.3019, 0.3338]], "relaxed_in": "r²SCAN", "starting_structure": "a calculated one from the Alexandria database"}, "values": {"bulk_modulus_GPa": 234, "shear_modulus_GPa": 136, "young_modulus_GPa": 341, "poisson_ratio": 0.26, "elastically_stable": true, "elastic_constants_GPa": {"C11": 321, "C12": 199, "C13": 142, "C33": 516, "C44": 144, "C66": 232}, "density_g_per_cm3": 4.73, "hydrostatic_bulk_modulus_GPa": 232, "bulk_modulus_bounds_GPa": [232, 236], "shear_modulus_bounds_GPa": [123, 149], "universal_anisotropy_index": 1.1, "bulk_over_shear_modulus": 1.72, "young_moduli_along_x_y_z_GPa": [191, 191, 439], "linear_compressibilities_along_x_y_z_per_TPa": [1.64, 1.64, 1.04], "longitudinal_sound_speed_km_per_s": 9.36, "transverse_sound_speed_km_per_s": 5.36, "mean_sound_speed_km_per_s": 5.95, "debye_temperature_K": 834, "minimum_lattice_thermal_conductivity_W_per_m_K": 2.5}, "ground_state": {"method": "r²SCAN", "program": "dft", "energy_above_hull_meV_per_atom": 60, "magnetic_order": "none"}, "run_times": {"this_property": ["r²SCAN relaxation in a fixed cell for the elastic constants, 4 runs (18 atoms, 100 k-points): from 10 s (4 steps) to 15 s (5 steps) on 16 vCPUs (AMD EPYC), summing to 46 s.", "r²SCAN relaxation in a fixed cell for the elastic constants (18 atoms, 100 k-points, 3 steps): 18 s on 4 vCPUs (AMD EPYC).", "Together these used 13 vCPU-minutes."]}}